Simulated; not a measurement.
{"formula": "La2AgAu4Al3", "space_group": "P-4m2", "property": "electric field gradients and quadrupole couplings", "method": {"name": "r²SCAN", "program": "dft", "known_error": "These runs use's own PAW data, which differ from the ground state's."}, "notes": ["The gradients are for atoms at rest. Vzz is the tensor's principal value of largest size. A coupling is the size of eQVzz/h, for the isotope's tabulated quadrupole moment Q (Stone, IAEA, INDC(NDS)-0833, 2021). A site's number counts its element's sites in the structure's order.", "Spin–orbit coupling is left out, which can move the gradients at and beside Au. In our tests it moved some heavy elements' by next to nothing, and Bi's in Bi₂Se₃ by over half.", "At La, Ag, Al1 and Al2, a coarser mesh of k-points may change the gradient by up to a quarter, or by 0.04 × 10²¹ V/m² where it is small."], "caution": "Some of these results are doubtful; see the notes after them.", "values": {"sites": {"La": {"Vzz_1e21_V_per_m2": -5.72, "asymmetry": 0.48, "isotope": "139La", "quadrupole_coupling_size_MHz": 28.5, "highest_NQR_line_MHz": 5.95}, "Ag": {"Vzz_1e21_V_per_m2": 8.99, "asymmetry": 0.0}, "Au1": {"Vzz_1e21_V_per_m2": -7.98, "asymmetry": 0.0, "Vzz_axis": "along c", "isotope": "197Au", "quadrupole_coupling_size_MHz": 105, "highest_NQR_line_MHz": 52.7}, "Au2": {"Vzz_1e21_V_per_m2": -10.6, "asymmetry": 0.0, "Vzz_axis": "along c", "isotope": "197Au", "quadrupole_coupling_size_MHz": 140, "highest_NQR_line_MHz": 69.8}, "Au3": {"Vzz_1e21_V_per_m2": 17.8, "asymmetry": 0.62, "Vzz_axis": "at right angles to c", "isotope": "197Au", "quadrupole_coupling_size_MHz": 235, "highest_NQR_line_MHz": 125}, "Al1": {"Vzz_1e21_V_per_m2": -0.53, "asymmetry": 0.0, "isotope": "27Al", "quadrupole_coupling_size_MHz": 1.86, "highest_NQR_line_MHz": 0.559}, "Al2": {"Vzz_1e21_V_per_m2": -0.3, "asymmetry": 0.86, "isotope": "27Al", "quadrupole_coupling_size_MHz": 1.06, "highest_NQR_line_MHz": 0.287}}}, "structure": {"cell": {"a": 4.499, "c": 10.531}, "sites": [["La", "2g", 0, 0.5, 0.249], ["Ag", "1a", 0, 0, 0], ["Au", "1c", 0.5, 0.5, 0.5], ["Au", "1d", 0, 0, 0.5], ["Au", "2g", 0, 0.5, 0.8589], ["Al", "1b", 0.5, 0.5, 0], ["Al", "2g", 0, 0.5, 0.6221]], "relaxed_in": "r²SCAN", "starting_structure": "a calculated one from the Alexandria database"}, "ground_state": {"method": "r²SCAN", "program": "dft", "energy_above_hull_meV_per_atom": 53, "magnetic_order": "none"}, "notes_on_the_results": {"notes": ["By Löwdin's projections in the DFT code, Au1's d orbitals hold 9.60 electrons, and dxy + dx²−y² − (dxz + dyz)/2 − dz² is +0.01, with z along the axis of Vzz; Au2's d orbitals hold 9.59 electrons, and dxy + dx²−y² − (dxz + dyz)/2 − dz² is +0.02, with z along the axis of Vzz; Au3's d orbitals hold 9.60 electrons, and dxy + dx²−y² − (dxz + dyz)/2 − dz² is −0.04, with z along the axis of Vzz. These counts move charge from anions to cations, so they compare only between sites with like neighbours, and to about 0.03 electron. A positive imbalance makes Vzz more positive, but uneven p orbitals, which aren't counted, often outweigh it.", "The gradient at Au1, Au2 and Au3 is less sure than the known error says. Those of linear gold(I) were 11 to 38% too small, and those of square-planar gold(III) up to 1.9 mm/s off, most of all where the measured one is near zero.", "Where the asymmetry is near 1, Vzz's sign and axis say little."]}, "run_times": {"this_property": ["r²SCAN single point with electric field gradients (10 atoms, 1,960 k-points): 4.0 min on 4 vCPUs (Intel Xeon).", "r²SCAN single point with electric field gradients on a coarser k-mesh as a check (10 atoms, 864 k-points): 66 s on 4 vCPUs (Intel Xeon).", "r²SCAN single point (10 atoms, 432 k-points): 36 s on 4 vCPUs (AMD EPYC).", "Together these used 23 vCPU-minutes."]}}